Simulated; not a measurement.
{"formula": "MgIr3Si7", "space_group": "R-3c", "property": "shifts of the vibrations at Γ with pressure", "method": {"name": "harmonic modes at Γ, from force constants by perturbation theory in r²SCAN, in cells with 2% less and more volume, with the shape and atoms relaxed", "program": "The DFT code, with our own scripts for the modes and their slopes", "known_error": "In our only test on a metal, Sb, the slope was nearly twice the measured one, while in 14 insulators without moments, half of 62 measured slopes, all under 10 cm⁻¹ per GPa, were met within 0.4."}, "notes": ["A Grüneisen parameter is −d ln ν/d ln V, and a slope is that times the frequency over the bulk modulus, both at zero pressure and 0 K.", "In our tests, two codes' Grüneisen parameters differed by up to 0.15 for lines above 170 cm⁻¹, and mostly by up to 0.4 for those from 90 to 150, and none under 90 was compared. For a line near 90 cm⁻¹ that pressure softens fast, they were −5.9 and −4.4.", "In our tests on 20 non-magnetic metals in r²SCAN, 1.5 times the k-points along each axis changed the highest line's Grüneisen parameter by 3% or less in 18, and by 10 and 14% in the other two.", "The k-points can move a metal's low modes far: in our tests a denser mesh raised one by half in one metal, and made a large imaginary one real in another.", "The values leave out spin–orbit coupling."], "caution": "Some of these results are doubtful; see the notes after them.", "values": {"highest_mode_slope_cm-1_per_GPa": 4.1, "highest_mode_gruneisen_parameter": 1.69, "least_gruneisen_parameter_of_modes_from_50_cm-1": 0.48, "modes": [{"frequency_cm-1": 108, "symmetry": "Eg", "allowed_in": "Raman", "gruneisen_parameter": 0.5, "slope_cm-1_per_GPa": 0.3, "kinetic_energy_and_motion": "Ir 93%"}, {"frequency_cm-1": 123, "symmetry": "Eu", "allowed_in": "infrared", "gruneisen_parameter": 1.4, "slope_cm-1_per_GPa": 0.9, "kinetic_energy_and_motion": "Ir 85%"}, {"frequency_cm-1": 134, "symmetry": "Eu", "allowed_in": "infrared", "gruneisen_parameter": 3.6, "slope_cm-1_per_GPa": 2.7, "kinetic_energy_and_motion": "Mg 66%, Ir 26%"}, {"frequency_cm-1": 135, "symmetry": "Eg", "allowed_in": "Raman", "gruneisen_parameter": 1.0, "slope_cm-1_per_GPa": 0.7, "kinetic_energy_and_motion": "Ir 80%, Si 20%"}, {"frequency_cm-1": 137, "symmetry": "Eu", "allowed_in": "infrared", "gruneisen_parameter": 3.5, "slope_cm-1_per_GPa": 2.6, "kinetic_energy_and_motion": "Mg 83%"}, {"frequency_cm-1": 143, "symmetry": "A2u", "allowed_in": "infrared", "gruneisen_parameter": 1.8, "slope_cm-1_per_GPa": 1.4, "kinetic_energy_and_motion": "Ir 91%"}, {"frequency_cm-1": 152, "symmetry": "A1g", "allowed_in": "Raman", "gruneisen_parameter": 1.4, "slope_cm-1_per_GPa": 1.2, "kinetic_energy_and_motion": "Ir 95%"}, {"frequency_cm-1": 153, "symmetry": "Eu", "allowed_in": "infrared", "gruneisen_parameter": 1.6, "slope_cm-1_per_GPa": 1.4, "kinetic_energy_and_motion": "Ir 67%, Mg 24%"}, {"frequency_cm-1": 155, "symmetry": "A1u", "allowed_in": "neither Raman nor infrared", "gruneisen_parameter": 1.9, "slope_cm-1_per_GPa": 1.6, "kinetic_energy_and_motion": "Ir 91%"}, {"frequency_cm-1": 158, "symmetry": "A2g", "allowed_in": "neither Raman nor infrared", "gruneisen_parameter": 0.7, "slope_cm-1_per_GPa": 0.6, "kinetic_energy_and_motion": "Ir 83%, Si 17%"}, {"frequency_cm-1": 158, "symmetry": "Eg", "allowed_in": "Raman", "gruneisen_parameter": 1.4, "slope_cm-1_per_GPa": 1.2, "kinetic_energy_and_motion": "Ir 79%, Si 21%"}, {"frequency_cm-1": 171, "symmetry": "A2g", "allowed_in": "neither Raman nor infrared", "gruneisen_parameter": 2.13, "slope_cm-1_per_GPa": 2.0, "kinetic_energy_and_motion": "Ir 57%, Si 43%"}, {"frequency_cm-1": 180, "symmetry": "A2u", "allowed_in": "infrared", "gruneisen_parameter": 1.29, "slope_cm-1_per_GPa": 1.3, "kinetic_energy_and_motion": "Si 66%, Mg 28%; stretches Si–Si"}, {"frequency_cm-1": 181, "symmetry": "A1u", "allowed_in": "neither Raman nor infrared", "gruneisen_parameter": 2.49, "slope_cm-1_per_GPa": 2.5, "kinetic_energy_and_motion": "Mg 95%"}, {"frequency_cm-1": 185, "symmetry": "Eg", "allowed_in": "Raman", "gruneisen_parameter": 0.56, "slope_cm-1_per_GPa": 0.6, "kinetic_energy_and_motion": "Si 67%, Ir 33%"}, {"frequency_cm-1": 188, "symmetry": "A2u", "allowed_in": "infrared", "gruneisen_parameter": 2.18, "slope_cm-1_per_GPa": 2.2, "kinetic_energy_and_motion": "Mg 59%, Si 26%, Ir 15%"}, {"frequency_cm-1": 194, "symmetry": "A2g", "allowed_in": "neither Raman nor infrared", "gruneisen_parameter": 1.37, "slope_cm-1_per_GPa": 1.4, "kinetic_energy_and_motion": "Ir 58%, Si 42%"}, {"frequency_cm-1": 197, "symmetry": "Eu", "allowed_in": "infrared", "gruneisen_parameter": 0.48, "slope_cm-1_per_GPa": 0.5, "kinetic_energy_and_motion": "Si 86%"}, {"frequency_cm-1": 213, "symmetry": "Eu", "allowed_in": "infrared", "gruneisen_parameter": 1.14, "slope_cm-1_per_GPa": 1.3, "kinetic_energy_and_motion": "Si 83%"}, {"frequency_cm-1": 215, "symmetry": "Eg", "allowed_in": "Raman", "gruneisen_parameter": 0.91, "slope_cm-1_per_GPa": 1.1, "kinetic_energy_and_motion": "Si 99%; stretches Si–Si"}, {"frequency_cm-1": 287, "symmetry": "A2u", "allowed_in": "infrared", "gruneisen_parameter": 2.37, "slope_cm-1_per_GPa": 3.7, "kinetic_energy_and_motion": "Si 97%; stretches Ir–Si"}, {"frequency_cm-1": 290, "symmetry": "A1g", "allowed_in": "Raman", "gruneisen_parameter": 1.81, "slope_cm-1_per_GPa": 2.9, "kinetic_energy_and_motion": "Si 100%; stretches Si–Si and Ir–Si"}, {"frequency_cm-1": 290, "symmetry": "A2g", "allowed_in": "neither Raman nor infrared", "gruneisen_parameter": 2.2, "slope_cm-1_per_GPa": 3.5, "kinetic_energy_and_motion": "Si 100%; stretches Ir–Si and Si–Si"}, {"frequency_cm-1": 301, "symmetry": "Eg", "allowed_in": "Raman", "gruneisen_parameter": 1.9, "slope_cm-1_per_GPa": 3.1, "kinetic_energy_and_motion": "Si 97%; stretches Ir–Si"}, {"frequency_cm-1": 302, "symmetry": "Eu", "allowed_in": "infrared", "gruneisen_parameter": 2.01, "slope_cm-1_per_GPa": 3.3, "kinetic_energy_and_motion": "Si 96%; stretches Ir–Si"}, {"frequency_cm-1": 305, "symmetry": "A1u", "allowed_in": "neither Raman nor infrared", "gruneisen_parameter": 2.26, "slope_cm-1_per_GPa": 3.8, "kinetic_energy_and_motion": "Si 93%; stretches Ir–Si"}, {"frequency_cm-1": 321, "symmetry": "Eg", "allowed_in": "Raman", "gruneisen_parameter": 1.82, "slope_cm-1_per_GPa": 3.2, "kinetic_energy_and_motion": "Si 98%; stretches Ir–Si"}, {"frequency_cm-1": 322, "symmetry": "Eu", "allowed_in": "infrared", "gruneisen_parameter": 1.85, "slope_cm-1_per_GPa": 3.2, "kinetic_energy_and_motion": "Si 95%; stretches Ir–Si"}, {"frequency_cm-1": 344, "symmetry": "A1g", "allowed_in": "Raman", "gruneisen_parameter": 1.13, "slope_cm-1_per_GPa": 2.1, "kinetic_energy_and_motion": "Si 99%; stretches Si–Si"}, {"frequency_cm-1": 345, "symmetry": "A2u", "allowed_in": "infrared", "gruneisen_parameter": 1.77, "slope_cm-1_per_GPa": 3.3, "kinetic_energy_and_motion": "Si 85%; stretches Ir–Si and Si–Si"}, {"frequency_cm-1": 352, "symmetry": "A1u", "allowed_in": "neither Raman nor infrared", "gruneisen_parameter": 0.99, "slope_cm-1_per_GPa": 1.9, "kinetic_energy_and_motion": "Si 97%; stretches Si–Si"}, {"frequency_cm-1": 361, "symmetry": "Eg", "allowed_in": "Raman", "gruneisen_parameter": 1.76, "slope_cm-1_per_GPa": 3.5, "kinetic_energy_and_motion": "Si 96%; stretches Ir–Si"}, {"frequency_cm-1": 362, "symmetry": "Eu", "allowed_in": "infrared", "gruneisen_parameter": 1.82, "slope_cm-1_per_GPa": 3.6, "kinetic_energy_and_motion": "Si 94%; stretches Ir–Si"}, {"frequency_cm-1": 376, "symmetry": "Eu", "allowed_in": "infrared", "gruneisen_parameter": 1.87, "slope_cm-1_per_GPa": 3.8, "kinetic_energy_and_motion": "Si 91%; stretches Ir–Si and Si–Si"}, {"frequency_cm-1": 377, "symmetry": "A2g", "allowed_in": "neither Raman nor infrared", "gruneisen_parameter": 1.3, "slope_cm-1_per_GPa": 2.7, "kinetic_energy_and_motion": "Si 98%; stretches Si–Si"}, {"frequency_cm-1": 383, "symmetry": "A2g", "allowed_in": "neither Raman nor infrared", "gruneisen_parameter": 1.32, "slope_cm-1_per_GPa": 2.8, "kinetic_energy_and_motion": "Si 100%; stretches Si–Si"}, {"frequency_cm-1": 389, "symmetry": "A1g", "allowed_in": "Raman", "gruneisen_parameter": 1.97, "slope_cm-1_per_GPa": 4.2, "kinetic_energy_and_motion": "Si 96%; stretches Ir–Si and Si–Si"}, {"frequency_cm-1": 398, "symmetry": "A1u", "allowed_in": "neither Raman nor infrared", "gruneisen_parameter": 1.57, "slope_cm-1_per_GPa": 3.4, "kinetic_energy_and_motion": "Si 96%; stretches Ir–Si"}, {"frequency_cm-1": 402, "symmetry": "A2u", "allowed_in": "infrared", "gruneisen_parameter": 0.89, "slope_cm-1_per_GPa": 1.9, "kinetic_energy_and_motion": "Si 97%; stretches Si–Si"}, {"frequency_cm-1": 415, "symmetry": "Eg", "allowed_in": "Raman", "gruneisen_parameter": 1.77, "slope_cm-1_per_GPa": 4.0, "kinetic_energy_and_motion": "Si 96%; stretches Ir–Si and Si–Si"}, {"frequency_cm-1": 416, "symmetry": "Eu", "allowed_in": "infrared", "gruneisen_parameter": 1.45, "slope_cm-1_per_GPa": 3.3, "kinetic_energy_and_motion": "Si 99%; stretches Ir–Si"}, {"frequency_cm-1": 443, "symmetry": "Eg", "allowed_in": "Raman", "gruneisen_parameter": 1.69, "slope_cm-1_per_GPa": 4.1, "kinetic_energy_and_motion": "Si 99%; stretches Si–Si and Ir–Si"}], "bulk_modulus_GPa": 183, "percent_change_of_axes_for_1_percent_of_volume": {"a": 0.33, "c": 0.33}}, "structure": {"cell": {"a": 7.533, "c": 19.867}, "sites": [["Mg", "6b", 0, 0, 0], ["Ir", "18e", 0.3242, 0, 0.25], ["Si", "6a", 0, 0, 0.25], ["Si", "36f", 0.0121, 0.2009, 0.1373]], "relaxed_in": "r²SCAN", "starting_structure": "a measured one from the Crystallography Open Database"}, "ground_state": {"method": "r²SCAN", "program": "dft", "energy_above_hull_meV_per_atom": 1, "magnetic_order": "none"}, "notes_on_the_results": {"notes": ["If it's really a metal, free electrons largely hide the infrared lines.", "A separate calculation of its harmonic spectrum, by frozen waves, found no imaginary mode at its own wavevectors."]}, "run_times": {"this_property": ["r²SCAN relaxation in a fixed cell, 5 runs (22 atoms, 320 k-points): from 12 s (1 step) to 27 s (4 steps) on 16 vCPUs (AMD EPYC), summing to 1.7 min.", "r²SCAN DFPT Γ-point phonons with their ground state, 3 runs (22 atoms, 320 k-points): 44 to 49 min each on 16 vCPUs (AMD EPYC), summing to 2.3 h.", "Together these used 38 vCPU-hours."]}}